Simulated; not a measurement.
{"formula": "Gd3AlVS7", "space_group": "P6_3", "property": "band gap", "method": {"name": "HSE06, without phonons or spin–orbit coupling", "program": "dft", "known_error": "In our tests on 44 magnetic insulators of 3d metals, HSE06 missed the measured gap, mostly an edge of absorption, by 0.7 eV on average, and was usually too wide."}, "notes": ["HSE06's band edges were sought on its k-mesh, at points where the ground state's bands lie at or near their edges, and where its own levels pointed to a narrower gap. So a place that symmetry doesn't fix is usually taken from those bands, and is only rough.", "HSE06 can open a false gap in a magnetic chalcogenide, pnictide or intermetallic compound of V, Cr, Fe, Co or Ni that is really a metal, or make a real gap far too wide: in one of our tests three times the measured one.", "HSE06 with spin–orbit coupling isn't set up here for magnets.", "Coordinates of k are in the reciprocal axes of the conventional cell.", "The remaining notes are on the crystal's structure and ground state.", "r²SCAN can choose the wrong magnetic order, or give one to a crystal that really has none."], "caution": "The crystal's structure or ground state is in some doubt; see the notes after the results.", "structure": {"cell": {"a": 9.707, "c": 6.17}, "sites": [["Gd", "6c", 0.1535, 0.3782, 0], ["Al", "2b", "1/3", "2/3", 0.4246], ["V", "2a", 0, 0, 0.3363], ["S", "2b", "1/3", "2/3", 0.786], ["S", "6c", 0.1006, 0.2347, 0.5891], ["S", "6c", 0.0925, 0.5707, 0.273]], "relaxed_in": "r²SCAN", "starting_structure": "a calculated one from the Materials Project"}, "values": {"band_gap_eV": 2.4, "gap_type": "indirect, but nearly direct", "valence_top_at": "near k = (0.32, 0.34, 0.5)", "conduction_bottom_at": "L", "least_direct_gap_eV": 2.41, "least_direct_gap_at": "L", "band_gap_with_spin_orbit_eV": null}, "ground_state": {"method": "r²SCAN", "program": "dft", "energy_above_hull_meV_per_atom": 0, "band_gap_eV": 1.29, "magnetic_order": "antiferromagnetic", "kind_of_order_is_decided_in_this_method": false}, "notes_on_the_results": {"notes": ["At their nearest, the two edges' k-points lie 0.21 Å⁻¹ apart.", "The remaining notes are on the crystal's structure and ground state.", "The magnetic order is undecided, since the lowest states are too close to rank with confidence."]}, "run_times": {"this_property": ["HSE06 single point with band energies (24 atoms, 20 k-points, bands at 8 k-points, spin-polarised): 4.2 min on 16 vCPUs (AMD EPYC)."]}}